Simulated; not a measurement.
{"title": "FNO breaking the Si–O back bond of (*O)₃SiF, on amorphous SiO₂ with 4.1 OH per nm², at site 1", "sort": "cleavage of a back bond", "process": "chemical etching, by neutral molecules or atoms in a vacuum, with no ions, light or solvent", "equation": "(*O)₃SiF + FNO(g) → (*O)₂SiF₂ + *ONO", "notation": "A star marks an atom that is bound to the rest of the solid, a dot a dangling bond, and (g) one molecule or atom in the gas.", "surface": "amorphous SiO₂ with 4.1 OH per nm². On the reacting Si atom, F took the place of OH. The values are those of this slab's site 1 alone, and a glass's other sites can differ widely, even with the same formula.", "molecules": ["FNO, nitrosyl fluoride"], "series": [{"series": "A molecule breaks one of a surface atom's bonds (the proton's relay: none; the surface: amorphous SiO₂ with 4.1 OH per nm²; the site: 1; the bond: to *O (a back bond); the atom's end groups: F; the atom's bonds to the solid: 3)", "what_changes": "the etchant", "here": "FNO"}, {"series": "A molecule breaks one of a surface atom's bonds (the etchant: FNO; the proton's relay: none; the atom's end groups: F; the atom's bonds to the solid: 3; the kind of bond: one to the solid)", "what_changes": "the surface and its site, and where an atom has unlike bonds the one that breaks", "here": "amorphous SiO₂ with 4.1 OH per nm²; site 1; (*O)₃SiF; bond to *O (a back bond)"}, {"series": "A molecule breaks one of a surface atom's bonds (the etchant: FNO; the proton's relay: none; the surface: amorphous SiO₂ with 4.1 OH per nm²; the site: 1; the atom's end groups at first: F; the kind of bond: one to the solid; the earlier steps' gas: HF)", "what_changes": "the number of earlier steps on that atom", "here": "0, (*O)₃SiF, bond to *O (a back bond)"}], "method": {"slab": "The slab was cut from a glass that the learned potential PET-MAD-S 1.6 quenched from the melt, and that r²SCAN+rVV10 relaxed to zero stress. Its lower part is held, and the cut bonds there are capped with H or OH. That potential chose which silanols to condense, and annealed the top, and r²SCAN+rVV10 then chose among several forms. For this record DFT relaxed all but the 34 held atoms of the slab's 100 (Si₂₉H₁₁O₅₉F), in a periodic cell of 12.05 by 12.04 Å at 91° (1.45 nm²) that is 25 Å high. The cell's sides and the held atoms' places were set beforehand, with our DFT code, another plane-wave PAW code.", "dft": "Plane-wave PAW DFT in VASP 6.6.1, with a cutoff of 500 eV, the Γ point alone, Gaussian smearing of 0.01 eV and a dipole correction. Each gas is one molecule in a box, at the same cutoff. The PAW datasets are VASP's F_GW_new, H_GW, N_GW_new, O_GW_new and Si, whose projectors are applied in real space on slabs. Structures were converged on r²SCAN+rVV10's own forces, to 0.03 eV/Å unless a doubt says otherwise, by our optimiser, in which a learned potential only chooses the next point. Each energy is then a single point from a fresh start, with its total moment held at a whole number. Where a closed shell on a slab had orbitals that polarise easily, or a narrow gap, a start with opposed moments was tried too, and a triplet if that won, if the gap was narrow or, in r²SCAN+rVV10, if one atom had filled and empty levels close together. A molecule with a small gap was tried at other total moments. Other methods began from r²SCAN+rVV10's moments, and on a slab kept an open shell's total. The lowest state is given, and that search can miss a lower one. The values in HSE06-D3(BJ), rev-vdW-DF2 and RPBE are such single points on r²SCAN+rVV10's structures, and not those methods' own minima or saddles. RPBE has no dispersion term, so can put a state that dispersion binds, as it does a large adsorbed molecule, far too high. Short launches in RPBE start each run, seed its spins, and print the charges of r²SCAN+rVV10's orbitals, which they then hold still. Their energies and forces, of which VASP can warn, aren't used. HSE06's exact exchange is on VASP's coarser grid (PRECFOCK = Fast), which by an estimate puts about 1% of such cases off by 0.02 to 0.05 eV, or over 10% of a small value.", "search": "Paths were searched with the potential PET-MAD (PET-MAD-S 1.6, learned from r²SCAN without spin), with D3(BJ) added. From 3 choices of reacting atoms it relaxed 179 poses with the bonds half made, tried to climb from 26 of them to saddles, and drove the bonds from 16 other starts, and found 31 paths, repeats included. 6 of the lowest paths were then tried in DFT. The record gives one that runs downhill from the gas if there is one, and otherwise the lowest, preferring those without side reactions. Each saddle has a negative curvature in DFT, and was followed down on both sides. A lower path, or another reaction altogether, may exist. Any barrier between the gas and the path's start wasn't searched for in DFT. Beside those counts, a second search from 40 new starts, with another learned potential, offered DFT two further paths. The path that is given came from it. Paths that begin after some other reaction were refused. That was so for 1 of the first search's tries, so another reaction may come first. The lowest product was also sought by a second search, from new starts.", "clusters": "A value “on a cluster” is the slab's in HSE06-D3(BJ), plus the named method's less HSE06-D3(BJ)'s on H5F2NO4Si2, which is cut from each structure around the reacting atoms, with H on its 5 cut bonds. A gas is its own cluster. Those runs are PySCF's, all-electron and scalar-relativistic (X2C), with density fitting and no counterpoise correction. The functionals are in x2c-TZVPPall with added diffuse functions, and the VV10 and rVV10 terms are evaluated on densities that were converged without them. CCSD(T) is on restricted Hartree–Fock orbitals in x2c-TZVPPall, with a frozen core, and without the empty natural orbitals that MP2 and HSE06 hardly fill. MP2 adds those orbitals and the step to x2c-QZVPPall with diffuse functions, without extrapolating. Whatever the cluster leaves out, such as most of a molecule's binding by dispersion, stays the hybrid's. As a test of the cut, the change from r²SCAN+rVV10 to HSE06-D3(BJ) in the barrier differs by 0.07 eV between cluster and slab, or 14% of that value. In six steps of deposition, ωB97M-V's values on a cluster lay a mean 0.07 eV (6%) from its values on the whole slab in our DFT code, mostly binding more, and 0.19 eV (25%) for one adsorption.", "zero_point_terms": "They are harmonic, from the vibrations of 9 atoms at and around the reacting bonds, with all the others held. DFT's are from central differences of 0.03 Å, which soften the turning of an X–H, so that a free H₂'s or HF's reads up to about 200i cm⁻¹. "}, "known_errors": ["Where 17 saddles from the same search were set against experiments, mostly for small molecules on silicon and metals, r²SCAN+rVV10's energy from the gas was off by 0.38 eV on average (70% of their mean size), and too low in 16. Against seven measured activation energies of eliminations from silanes, halodisilanes and germanes in the gas, r²SCAN+rVV10 with zero-point terms was off by 0.18 eV on average (8%), and missed our mark on the changes between like reactions (0.28 eV off, or about 100% of their mean size). On those molecules ωB97M-V (7%) and CCSD(T) (5%) met our marks. The highest step of one atom's removal didn't predict the measured activation energies of eight whole etches of Si and SiO₂, and missed our mark. Three of those, all by halogens or their atoms, had a stage for which no path to a stable product was found, and the other five were off by 0.8 eV on average (about 80%). These checks, and any counts of repeated searches, are from calculations in our DFT code, another code. The quickest 26 of 28 steps that were searched afresh in both codes had the same sort of outcome, though in one a search found only a part of the path. Their r²SCAN+rVV10 barriers and other energies differed by a mean 0.018 eV (under 2%), and by at most 0.05 eV but for two reaction energies (0.13 and 0.28 eV), whose searches probably found different products. The other 2 weren't compared.", "In a random 44 steps with a whole barrier, a harder search from another seed moved that by a mean 0.04 eV (3%), and lowered no highest saddle by over 0.05 eV, but in two it found only a barrier 0.3 or 0.5 eV (5 or 48%) higher. Of eight with a partial or stray path, it lowered one by 1.05 eV (75% of those barriers' mean). Of 11 with no barrier, it gave a saddle in one. ", "Energies are electronic ones, extrapolated to no smearing, with no zero-point, thermal or entropy terms and no spin–orbit coupling. They hold for this slab and coverage, and the slab's size wasn't varied for this case."], "doubts": ["In this step both of the molecule's halves form new bonds. A step in which one atom is taken and the rest escapes as a radical wasn't searched, and may be easier.", "This is one patch of 1.5 nm² of one glass, whose sites differ from each other and from other patches'. It has strained small rings, and hollows about 5 Å deep.", "Some of these results are doubtful; see the notes after them."], "reacting_bonds": {"mechanism_searched": "The reacting Si atom gains F, and the O atom from which it parts gains NO.", "site_and_mechanism": "directly", "bonds_to_form": ["Si74–F101", "O77–N102"], "bonds_to_break": ["F101–N102", "Si74–O77"]}, "outcome": "Two saddles were found on the path.", "values": [{"quantity": "barrier", "definition": "The energy of saddle 1 less that of the adsorbed complex. It's the path's largest rise from a minimum to a later saddle. The path itself starts 0.21 eV above the latter, and no barrier between those two was calculated. Each method takes its own largest such value, among the sound states that it calculated, so in ωB97M-V on a cluster it's from the adsorbed complex to saddle 2.", "eV": {"r²SCAN+rVV10": 0.5, "CCSD(T) on a cluster": 0.56, "HSE06-D3(BJ)": 0.6, "rev-vdW-DF2": 0.53, "RPBE": 0.6, "ωB97M-V on a cluster": 0.5}, "agreement": "The slab's 3 methods with dispersion span 0.10 eV, or 20% of r²SCAN+rVV10's value.", "zero_point_term_to_add_eV": {"r²SCAN+rVV10": 0.01}}, {"quantity": "saddle's energy from the gas", "definition": "The energy of saddle 1 less that of the reactants apart. It's negative where the saddle lies below the gas's level.", "eV": {"r²SCAN+rVV10": 0.0, "CCSD(T) on a cluster": 0.16, "HSE06-D3(BJ)": 0.23, "rev-vdW-DF2": 0.09, "RPBE": 0.64, "ωB97M-V on a cluster": 0.12}, "agreement": "The slab's 3 methods with dispersion span 0.23 eV.", "zero_point_term_to_add_eV": {"r²SCAN+rVV10": 0.03}}, {"quantity": "reverse barrier", "definition": "The energy of saddle 1 less that of the path's end. It's the largest such rise on the way back from the path's end. Each method takes its own largest such value, among the sound states that it calculated, so in ωB97M-V on a cluster it's from the path's end to saddle 2.", "eV": {"r²SCAN+rVV10": 0.07, "CCSD(T) on a cluster": 0.11, "HSE06-D3(BJ)": 0.09, "rev-vdW-DF2": 0.07, "RPBE": 0.04, "ωB97M-V on a cluster": 0.02}, "agreement": "The slab's 3 methods with dispersion span 0.02 eV.", "zero_point_term_to_add_eV": {"r²SCAN+rVV10": 0.0}}, {"quantity": "largest rise", "definition": "Each method's own largest rise from one state to a later one, between the reactants and the products, among the states that it calculated. In r²SCAN+rVV10 it's from the adsorbed complex to saddle 1.", "eV": {"r²SCAN+rVV10": 0.5, "CCSD(T) on a cluster": 0.56, "HSE06-D3(BJ)": 0.6, "rev-vdW-DF2": 0.53, "RPBE": 0.64, "ωB97M-V on a cluster": 0.5}, "agreement": "The slab's 3 methods with dispersion span 0.10 eV, or 20% of r²SCAN+rVV10's value.", "zero_point_term_to_add_eV": {"r²SCAN+rVV10": 0.01}}, {"quantity": "adsorption energy", "definition": "The energy of the adsorbed complex less that of the reactants apart. It's negative where the gas binds, before it reacts. Only places near the reacting sites were searched.", "eV": {"r²SCAN+rVV10": -0.51, "CCSD(T) on a cluster": -0.4, "HSE06-D3(BJ)": -0.38, "rev-vdW-DF2": -0.44, "RPBE": 0.04, "ωB97M-V on a cluster": -0.38}, "agreement": "The slab's 3 methods with dispersion agree on the sign, and span 0.13 eV, or 25% of r²SCAN+rVV10's value. RPBE, without dispersion, has the opposite sign to r²SCAN+rVV10.", "zero_point_term_to_add_eV": {"r²SCAN+rVV10": 0.02}}, {"quantity": "reaction energy", "definition": "The energy of the path's end less that of the reactants apart. It's negative where the step releases energy. The product is the minimum in which this path ends, and may not be the lowest.", "eV": {"r²SCAN+rVV10": -0.07, "CCSD(T) on a cluster": 0.05, "HSE06-D3(BJ)": 0.14, "rev-vdW-DF2": 0.02, "RPBE": 0.6, "ωB97M-V on a cluster": 0.1}, "agreement": "The slab's 3 methods with dispersion disagree on the sign, and span 0.21 eV. RPBE, without dispersion, has the opposite sign to r²SCAN+rVV10. CCSD(T) on a cluster has the opposite sign to r²SCAN+rVV10. ωB97M-V on a cluster has the opposite sign to r²SCAN+rVV10.", "zero_point_term_to_add_eV": {"r²SCAN+rVV10": 0.03}}, {"quantity": "reaction energy to the lowest product found", "definition": "The same equation's energy, to the lowest product of a separate search over sites and conformers, which a learned potential proposed and DFT relaxed. No path to that product was calculated. This case's series take this value. Its route or site: directly. In it O63 is bonded to N102 and Si48; Si74 is bonded to F100, F101, O78 and O77; F101 is bonded to Si74; N102 is bonded to O103 and O63.", "eV": {"r²SCAN+rVV10": -1.39, "HSE06-D3(BJ)": -1.32, "rev-vdW-DF2": -1.31, "RPBE": -1.02}, "agreement": "The slab's 3 methods with dispersion agree on the sign, and span 0.08 eV, or 6% of r²SCAN+rVV10's value. RPBE, without dispersion, has the same sign as r²SCAN+rVV10."}], "rate_constants": {"about": "log₁₀ of rates in s⁻¹ over one saddle at one site, by harmonic transition-state theory. Each takes its method's energies, and r²SCAN+rVV10's quantum vibrations of the atoms that the zero-point terms cover, with those under 50 cm⁻¹ raised to that. The spread is that of the methods with dispersion. It isn't the whole error, since tunnelling, other paths, anharmonic motion and the other atoms' entropy are left out. None is given where a barrier is too low for the theory, or from a molecule that the method binds by under 3kT. They haven't been checked against measurements, and aren't rates of growth or etching.", "tables": [{"of": "From the gas over saddle 1. It's for a free site and an ideal gas at 1 Torr, and holds while adsorbed molecules mostly desorb again. None is given where they would mostly fill the site.", "rates": [{"celsius": 25, "log10_per_second": {"r²SCAN+rVV10": 0.2, "CCSD(T) on a cluster": -2.5, "HSE06-D3(BJ)": -3.7, "rev-vdW-DF2": -1.3, "RPBE": -10.7, "ωB97M-V on a cluster": -1.8}, "spread_in_decades": 3.9}, {"celsius": 250, "log10_per_second": {"r²SCAN+rVV10": 0.7, "CCSD(T) on a cluster": -0.9, "HSE06-D3(BJ)": -1.5, "rev-vdW-DF2": -0.2, "RPBE": -5.5, "ωB97M-V on a cluster": -0.5}, "spread_in_decades": 2.2}, {"celsius": 600, "log10_per_second": {"r²SCAN+rVV10": 1.1, "CCSD(T) on a cluster": 0.2, "HSE06-D3(BJ)": -0.2, "rev-vdW-DF2": 0.6, "RPBE": -2.6, "ωB97M-V on a cluster": 0.4}, "spread_in_decades": 1.3}]}, {"of": "From the adsorbed complex over saddle 1. The molecule can desorb instead, so this doesn't rank gases by how readily they react.", "rates": [{"celsius": 25, "log10_per_second": {"r²SCAN+rVV10": 2.7, "CCSD(T) on a cluster": 1.7, "HSE06-D3(BJ)": 1.0, "rev-vdW-DF2": 2.3, "RPBE": null, "ωB97M-V on a cluster": 2.9}, "spread_in_decades": 1.9}, {"celsius": 250, "log10_per_second": {"r²SCAN+rVV10": 6.4, "CCSD(T) on a cluster": 5.8, "HSE06-D3(BJ)": 5.4, "rev-vdW-DF2": 6.1, "RPBE": null, "ωB97M-V on a cluster": 6.5}, "spread_in_decades": 1.1}, {"celsius": 600, "log10_per_second": {"r²SCAN+rVV10": 8.3, "CCSD(T) on a cluster": 7.9, "HSE06-D3(BJ)": 7.7, "rev-vdW-DF2": 8.1, "RPBE": null, "ωB97M-V on a cluster": 8.3}, "spread_in_decades": 0.6}]}, {"of": "Backwards from the path's end over saddle 1.", "rates": [{"celsius": 25, "log10_per_second": {"r²SCAN+rVV10": 11.2, "CCSD(T) on a cluster": 10.6, "HSE06-D3(BJ)": 10.9, "rev-vdW-DF2": 11.2, "RPBE": 11.8, "ωB97M-V on a cluster": null}}, {"celsius": 250, "log10_per_second": {"r²SCAN+rVV10": 11.8, "CCSD(T) on a cluster": 11.4, "HSE06-D3(BJ)": 11.6, "rev-vdW-DF2": 11.8, "RPBE": 12.1, "ωB97M-V on a cluster": null}}, {"celsius": 600, "log10_per_second": {"r²SCAN+rVV10": 12.1, "CCSD(T) on a cluster": 11.9, "HSE06-D3(BJ)": 12.0, "rev-vdW-DF2": 12.1, "RPBE": 12.3, "ωB97M-V on a cluster": null}}]}]}, "notes": ["Where two minima follow each other on the path, the saddle between them wasn't located. They can differ in conformation or in bonding."], "states": {"about": "All of these are r²SCAN+rVV10's, unless a key names another method. An atom's number is its place in the cell, and a bonded neighbour is any atom within about 1.3 times the sum of the covalent radii, which at a saddle can be a mere contact. Energies count from the surface before the step, with any arriving gas far away. An imaginary wavenumber is from DFT's curvature along a direction that the optimiser's model gave, so its size is roughly a lower limit. Stiff vibrations are the harmonic ones above 1300 cm⁻¹, of the atoms around the reacting bonds alone. A slab's gap and edges are those of the whole thin slab at its k-points, surface states and underside included, so they aren't the material's own. Where a molecule has no bound empty level, its LUMO is a state of its box. The dipole is the whole cell's, and is positive where its positive end is on top. Bader's charges are from VASP's smooth valence density, in basins that critic2 found, and in tests lay up to 0.23 e from those of our DFT code (about 6% of Si's, and 10% of H's). ", "in_order": [{"state": "the surface before the step", "is": "a minimum", "lengths_Å": {"Si74–O77": 1.6}, "bonded_neighbours_Å": {"Si74": "F100 1.58, O77 1.60, O78 1.61, O63 1.63", "O77": "Si74 1.60, Si69 1.61"}, "bader_charges_e": {"Si74": 3.26, "O77": -1.62}, "gap_eV": {"r²SCAN+rVV10": 6.21, "HSE06-D3(BJ)": 7.35}, "band_edges_from_the_vacuum_eV": {"r²SCAN+rVV10": {"highest_filled": -8.31, "lowest_empty": -2.09}, "HSE06-D3(BJ)": {"highest_filled": -9.27, "lowest_empty": -1.92}}, "dipole_e_Å": -0.65, "angles_deg": {"Si74–O77–Si69": 133}}, {"state": "the arriving gas", "is": "a molecule of NOF", "lengths_Å": {"F101–N102": 1.54}, "stiff_vibrations_per_cm": [1976], "bonded_neighbours_Å": {"F101": "N102 1.54", "N102": "O103 1.13, F101 1.54"}, "bader_charges_e": {"F101": -0.39, "N102": 0.9}, "homo_lumo_gap_eV": {"r²SCAN+rVV10": 4.02, "HSE06-D3(BJ)": 5.59}}, {"state": "the adsorbed complex", "is": "a minimum off the path, the lowest that was found with the gas whole, which may lie at another site", "energy_eV": -0.51, "lengths_Å": {"F101–N102": 1.65, "F101–H95": 1.94, "F101–Si72": 2.96}, "stiff_vibrations_per_cm": [2086], "bonded_neighbours_Å": {"Si72": "O70 1.62, O96 1.62, O94 1.63, O60 1.64", "H95": "O94 0.97", "F101": "N102 1.65", "N102": "O103 1.11, F101 1.65"}, "bader_charges_e": {"Si72": 3.23, "H95": 0.68, "F101": -0.49, "N102": 0.97, "sum over the atoms from the gas": -0.01}, "gap_eV": {"r²SCAN+rVV10": 2.92, "HSE06-D3(BJ)": 4.55}, "dipole_e_Å": -0.67}, {"state": "the path's start", "is": "a minimum", "energy_eV": -0.3, "lengths_Å": {"Si74–F101": 3.13, "O77–N102": 3.06, "F101–N102": 1.56, "Si74–O77": 1.61}}, {"state": "saddle 1", "is": "a saddle", "energy_eV": 0.0, "lengths_Å": {"Si74–F101": 2.07, "O77–N102": 2.45, "F101–N102": 1.79, "Si74–O77": 1.64}, "angles_deg": {"N102–F101–Si74": 102, "O77–Si74–F101": 81, "F101–N102–O77": 68, "Si74–O77–N102": 92}, "stiff_vibrations_per_cm": [2171], "bonded_neighbours_Å": {"Si74": "F100 1.60, F101 2.07, O63 1.64, O77 1.64, O78 1.68", "O77": "Si69 1.63, Si74 1.64", "F101": "Si74 2.07", "N102": "O103 1.10"}, "bader_charges_e": {"Si74": 3.27, "O77": -1.58, "F101": -0.59, "N102": 1.04, "sum over the atoms from the gas": -0.03}, "gap_eV": {"r²SCAN+rVV10": 2.07, "HSE06-D3(BJ)": 3.59}, "dipole_e_Å": -0.5}, {"state": "intermediate 1", "is": "a minimum", "energy_eV": -0.1, "lengths_Å": {"Si74–F101": 1.74, "O77–N102": 2.04, "F101–N102": 2.14, "Si74–O77": 1.7}}, {"state": "intermediate 2", "is": "a minimum", "energy_eV": -0.08, "lengths_Å": {"Si74–F101": 1.59, "O77–N102": 1.79, "F101–N102": 2.97, "Si74–O77": 1.99}}, {"state": "saddle 2", "is": "a saddle", "energy_eV": -0.07, "lengths_Å": {"Si74–F101": 1.58, "O77–N102": 1.69, "F101–N102": 3.06, "Si74–O77": 2.25}, "angles_deg": {"N102–F101–Si74": 87, "O77–Si74–F101": 78, "F101–N102–O77": 54, "Si74–O77–N102": 116}, "stiff_vibrations_per_cm": [2021], "bonded_neighbours_Å": {"Si74": "F101 1.58, F100 1.62, O63 1.64, O78 1.65, O77 2.25", "O77": "Si69 1.64, Si74 2.25, N102 1.69", "F101": "Si74 1.58", "N102": "O103 1.12, O77 1.69"}, "bader_charges_e": {"Si74": 3.26, "O77": -1.16, "F101": -0.83, "N102": 0.86, "sum over the atoms from the gas": -0.46}, "gap_eV": {"r²SCAN+rVV10": 2.82, "HSE06-D3(BJ)": 4.43}, "dipole_e_Å": -0.38}, {"state": "the path's end", "is": "a minimum", "energy_eV": -0.07, "lengths_Å": {"Si74–F101": 1.57, "O77–N102": 1.64, "F101–N102": 3.12, "Si74–O77": 2.45}, "stiff_vibrations_per_cm": [1972], "bonded_neighbours_Å": {"Si74": "F101 1.57, F100 1.61, O63 1.63, O78 1.65", "O77": "N102 1.64, Si69 1.64", "F101": "Si74 1.57", "N102": "O103 1.13, O77 1.64"}, "bader_charges_e": {"Si74": 3.26, "O77": -1.11, "F101": -0.83, "N102": 0.82, "sum over the atoms from the gas": -0.5}, "gap_eV": {"r²SCAN+rVV10": 3.22, "HSE06-D3(BJ)": 4.84}, "dipole_e_Å": -0.39}]}, "structures": {"about": "Positions in Å of the reacting groups and the atoms that hold them, with the vacuum along +z. The minima and saddles are r²SCAN+rVV10's. The slab is periodic in its plane, so two bonded atoms may be printed a cell apart.", "the path's start": "O63 7.19 2.78 13.54; Si69 6.13 -0.78 14.37; Si74 7.43 1.81 14.83; O77 6.25 0.73 14.93; O78 8.80 0.96 14.87; F100 7.39 2.70 16.13; F101 4.88 3.57 15.23; N102 3.89 2.63 14.47; O103 3.00 2.40 15.12", "saddle 1": "O63 7.18 2.74 13.50; Si69 6.16 -0.74 14.42; Si74 7.39 1.86 14.86; O77 6.20 0.75 15.07; O78 8.60 0.74 14.57; F100 8.09 2.54 16.12; F101 5.90 3.11 15.56; N102 4.44 2.43 14.75; O103 3.64 2.34 15.51", "saddle 2": "O63 7.23 2.85 13.55; Si69 6.11 -0.67 14.36; Si74 7.98 2.28 14.89; O77 6.20 0.90 14.85; O78 8.78 0.84 14.83; F100 9.28 3.24 15.02; F101 7.29 2.58 16.28; N102 4.68 1.63 15.00; O103 4.80 2.74 15.15", "the path's end": "O63 7.26 2.88 13.55; Si69 6.08 -0.67 14.36; Si74 8.06 2.39 14.89; O77 6.11 0.89 14.83; O78 8.81 0.92 14.85; F100 9.34 3.35 15.02; F101 7.32 2.60 16.26; N102 4.64 1.57 15.05; O103 4.74 2.69 15.20"}, "notes_on_the_results": {"doubts": ["The search met a form of the surface 0.25 eV below the one that it began from, and energies count from the lower. A state that doesn't share that form may be too high by about as much."]}, "run_times": ["search for the lowest product with the learned potential PET-MAD and D3(BJ), 2 runs (103 atoms): 695 to 744 s each on 16 vCPUs (AMD EPYC).", "search for the step's paths with the learned potential PET-MAD and D3(BJ) (103 atoms): 6,350 s on 16 vCPUs (AMD EPYC).", "starts for a second search with the learned potential PET-MAD and D3(BJ) (103 atoms): 483 s on 8 vCPUs (Intel Xeon).", "searches for saddles and their ends with a learned potential, and not DFT (103 atoms): 125 s on one shared H100.", "single points on a second search's paths with the learned potential PET-MAD and D3(BJ) (103 atoms): 111 s on 4 vCPUs (AMD EPYC).", "first guesses at the step's saddles with the learned potential PET-MAD and D3(BJ) (103 atoms): 640 s on 16 vCPUs (AMD EPYC).", "relaxations with a learned potential, and not DFT (103 atoms): 59 s on one shared H100.", "checks of the proposed structures with the learned potential PET-MAD and D3(BJ) (103 atoms): 40 s on 8 vCPUs (AMD EPYC).", "single points of a molecule or a capped cluster in HSE06-D3(BJ), ωB97M-V, r²SCAN+rVV10, in a triple-zeta basis, in PySCF, 6 runs (3 to 14 atoms): 19 to 147 s each on 8 vCPUs (AMD EPYC, Intel Xeon).", "CCSD(T) of a molecule or a capped cluster in a triple-zeta basis, with MP2 in a quadruple-zeta one, in PySCF, 2 runs (3 to 11 atoms): 12 to 99 s each on 8 vCPUs (AMD EPYC, Intel Xeon).", "CCSD(T) of a molecule or a capped cluster in a triple-zeta basis, with MP2 in a quadruple-zeta one, in PySCF, 4 runs (14 atoms): 552 to 677 s each on 16 vCPUs (AMD EPYC)."]}